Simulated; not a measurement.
{"formula": "YZr", "space_group": "Pbcm", "property": "electric field gradients and quadrupole couplings", "method": {"name": "r²SCAN", "program": "dft", "known_error": "In our tests on 74 crystals, none a known magnet or with a U, 83 quadrupole couplings lay typically 10% from the measured ones, but small ones can be far off, and in four salts with nearly degenerate d orbitals Fe's Mössbauer splittings were mostly 1.6 to 3 times too large."}, "notes": ["The gradients are for atoms at rest. Vzz is the tensor's principal value of largest size. A coupling is the size of eQVzz/h, for the isotope's tabulated quadrupole moment Q (Stone, IAEA, INDC(NDS)-0833, 2021).", "The gradients are those of the magnetic state, whose order, uneven filling of the orbitals or slight distortion can give a site a gradient or an asymmetry that the structure's symmetry forbids. Where it makes a site's atoms differ, the largest is given. An NQR line leaves out the hyperfine field of that order, which would split it."], "caution": "Some of these results are doubtful; see the notes after them.", "values": {"sites": {"Y": {"Vzz_1e21_V_per_m2": 3.69, "asymmetry": 0.98}, "Zr": {"Vzz_1e21_V_per_m2": 3.31, "asymmetry": 0.51, "Vzz_axis": "at 67° to its shortest bond (to Zr)", "isotope": "91Zr", "quadrupole_coupling_size_MHz": 14.1, "highest_NQR_line_MHz": 4.04}}}, "structure": {"cell": {"a": 7.722, "b": 5.608, "c": 5.26}, "sites": [["Y", "4d", 0.1574, 0.0279, 0.25], ["Zr", "4d", 0.4129, 0.5771, 0.25]], "relaxed_in": "r²SCAN", "starting_structure": "a calculated one from the Open Quantum Materials Database"}, "ground_state": {"method": "r²SCAN", "program": "dft", "energy_above_hull_meV_per_atom": 64, "magnetic_order": "ferromagnetic"}, "notes_on_the_results": {"notes": ["At Y, a coarser mesh of k-points may change the gradient by up to a quarter, or by 0.04 × 10²¹ V/m² where it is small.", "Where the asymmetry is near 1, Vzz's sign and axis say little.", "The remaining notes are on the crystal's structure and ground state.", "Learned potentials relaxed some other structures of this formula and put them higher, and DFT didn't calculate them, so one may still be lower.", "DFT often gives a metal weak moments that the real one lacks, so this one's may not be real."]}, "run_times": {"this_property": ["r²SCAN single point with electric field gradients, 2 runs (8 atoms, spin-polarised): 36 s (840 k-points) and 81 s (1,760 k-points) on 16 vCPUs (AMD EPYC)."]}}